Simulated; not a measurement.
{"material": "amorphous Al₃O₃N", "defect": "holes trapped by the film itself, singly and as a closed-shell pair", "method": "These results are calculated by density functional theory, in the hybrid HSE06 unless a key names another functional. The film is modelled by 6 periodic cells, with no surface, which were chosen from 12 for a low energy and a wide gap. First the learned potential PET-MAD-S 1.6 quenched them from the melt at about 60 K/ps, with springs to keep hot anions from pairing. r²SCAN then aged each by keeping whichever of over 100 local disturbances lowered it, and r²SCAN+rVV10 relaxed it to zero stress. Plain r²SCAN then relaxed its atoms once more. Each site is one cell, with the deepest trap that was found in it at each charge. A pair can lie elsewhere than a single carrier, or switch several bonds, so U needn't be one trap's. Our plane-wave PAW DFT code relaxed each charge at fixed volume and spin, first in r²SCAN (500 eV) from distorted starts and from the neighbouring charges' structures, and then in HSE06 (450 eV) from the best of those, at the k-point (¼, ¼, ¼), with Γ too for the band edges. Spin–orbit coupling and zero-point motion are left out. Charged cells have Kumagai and Oba's correction, and vertical levels that of Gake et al., both in our own code, with the film's dielectric constants from perturbation theory in r²SCAN, at Γ in one to three of its cells.", "known_error": "In our tests, mostly on vacancies, H and main-group guests in oxides and nitrides, a site's thermodynamic level in HSE06 moved by 0.05 eV in VASP at the same structures (root mean square), by 0.2 in a cell four times as large, and by 0.2 with 60% more starts, which moved a mean of six sites by 0.1. Most hardly moved, and a few by 1 eV or more. Those starts moved HSE06's vertical levels by 0.4 eV, and formation energies in both HSE06 and r²SCAN by 0.2, apart from two sites in Si₃N₄. Where we compared them, HSE06's gaps of such cells lay from about 1.5 eV under measured ones (SiO₂ and AlN) to about 1 over (Nb₂O₅), so whether a level near an edge is in a real film's gap isn't settled.", "check_against_measurements": "We found no measured level of an identified defect in an amorphous nitride. In HSE06, eleven vertical levels in amorphous oxides were 0.9 eV from measured absorption, photoemission and detrapping energies (root mean square), which misses our bar of 0.6, though an absorption also has the attraction that these leave out. The error in a change was 1.2 eV, against 2.1 for predicting none. HSE06's thermodynamic levels in two silicate glasses failed against redox potentials in melts: under 80% of pairs were in order, and changes were worse than predicting none. A melt compensates each charge and these cells don't, and the errors follow the defect's charge, by about 1 eV for each unit.", "definitions": "A level is the Fermi level at which two relaxed charges are equal in energy, whatever barrier lies between them. A vertical level keeps the atoms of its first charge, and has no attraction between electron and hole. Each method's edges are its own highest filled and lowest empty levels of the same cell with nothing added. They can be tail states, and they and the film's own traps can lie on the miscoordinated atoms that a fast quench leaves. U is the level at which a charge gains an electron less that at which it loses one. A carrier counts as spread if under about half of it lies in a sphere of 15 atoms' volume. So small a cell can't hold a shallow, hydrogen-like state. A state with no unpaired electron is spin-restricted. Each method has its own state of each charge, which is the lowest that it found, except that one with a spread carrier has to be 0.7 eV lower to count. Charges that weren't tried can be lower, as the film itself can trap further carriers. A bond is any contact within 0.45 Å of the covalent radii's sum that no third atom bridges at over 80°. An atom's spin or share is that in its Voronoi cell.", "charges_tried": ["+2", "+1", "0"], "site": "2 of 6", "the_host_cells_atoms_by_number_of_bonds_in_r2scan": {"Al": {"4": 33, "5": 14, "6": 1}, "N": {"4": 16}, "O": {"2": 1, "3": 46, "4": 1}}, "structure_before_relaxing_made_from_the_r2scan_host": {"lattice_angstrom": [[10.83, -0.021, -0.147], [-0.018, 10.621, 0.015], [-0.146, 0.015, 10.441]], "positions_angstrom": {"Al1": [10.69, 5.09, 6.1], "Al2": [5.33, 10.4, 3.78], "Al3": [3.83, 0.73, 1.38], "Al4": [0.95, 2.64, 6.53], "Al5": [10.08, 8.61, 6.7], "Al6": [8.13, 3.46, 7.27], "Al7": [7.91, 5.09, 4.01], "Al8": [6.47, 2.72, 2.48], "Al9": [2.58, 6.71, 5.22], "Al10": [0.28, -0.1, 8.35], "Al11": [0.52, 5.83, 0.44], "Al12": [1.4, 1.16, 0.45], "Al13": [2.4, 9.8, 6.02], "Al14": [5.52, 9.74, 6.76], "Al15": [6.26, 5.84, 8.37], "Al16": [10.57, 10.01, 4.4], "Al17": [7.61, 9.39, 5.25], "Al18": [5.13, 4.28, 5.08], "Al19": [6.81, 8.02, 2.64], "Al20": [9.78, 3.62, 1.84], "Al21": [5.9, 6.08, 0.78], "Al22": [2.0, 3.89, 9.03], "Al23": [5.61, 6.8, 5.37], "Al24": [7.56, 3.8, 10.16], "Al25": [9.07, 10.27, 0.11], "Al26": [6.55, 1.73, 5.51], "Al27": [9.34, 2.59, 4.32], "Al28": [3.84, 0.28, 8.81], "Al29": [3.45, 6.28, -0.08], "Al30": [4.07, 6.45, 3.14], "Al31": [4.03, 7.61, 7.81], "Al32": [8.48, 0.0, 2.88], "Al33": [1.47, 7.63, 7.89], "Al34": [8.14, 0.36, 7.85], "Al35": [9.42, 7.2, 4.07], "Al36": [9.36, 6.21, 8.26], "Al37": [2.45, 9.14, 3.05], "Al38": [1.61, 2.55, 3.37], "Al39": [6.6, 0.96, -0.03], "Al40": [2.16, 9.0, 0.1], "Al41": [8.26, 7.08, 0.03], "Al42": [3.68, 1.49, 5.9], "Al43": [1.11, 5.94, 3.24], "Al44": [5.14, 3.01, 8.13], "Al45": [5.31, 8.86, -0.07], "Al46": [10.78, 8.47, 1.59], "Al47": [10.2, 2.21, 9.25], "Al48": [3.98, 3.88, 2.24], "N49": [4.31, 5.56, 1.53], "N50": [4.08, 5.74, 4.91], "N51": [10.48, 0.5, 9.99], "N52": [4.77, 9.23, 8.45], "N53": [2.74, 0.24, 10.27], "N54": [6.61, 7.81, 0.82], "N55": [2.71, 8.03, 6.5], "N56": [2.49, 7.31, 3.38], "N57": [9.31, 8.7, 5.09], "N58": [7.06, 0.17, 6.4], "N59": [6.74, 4.03, 8.42], "N60": [4.36, 10.44, 5.41], "N61": [8.26, 3.55, 3.0], "N62": [5.06, 2.73, 6.18], "N63": [-0.16, 6.99, 7.38], "N64": [7.04, 9.61, 3.5], "O65": [1.22, 4.16, 7.43], "O66": [0.57, 9.86, 6.54], "O67": [10.7, 7.27, 2.91], "O68": [7.95, 6.73, 3.15], "O69": [5.43, 3.91, 3.37], "O70": [5.04, 6.16, 9.61], "O71": [2.9, 0.61, 7.28], "O72": [1.05, 7.47, 0.61], "O73": [1.55, 9.93, 4.37], "O74": [9.31, 0.78, 4.34], "O75": [8.66, 2.04, 8.21], "O76": [3.65, 3.57, 8.73], "O77": [5.44, 7.45, 3.58], "O78": [5.31, 1.39, 8.89], "O79": [1.87, 5.15, 10.28], "O80": [1.11, 5.73, 5.05], "O81": [7.54, -0.07, 9.43], "O82": [1.16, 2.73, -0.46], "O83": [10.95, 5.01, 1.82], "O84": [4.59, 2.29, 1.76], "O85": [6.26, 1.41, 3.76], "O86": [10.7, 2.56, 2.94], "O87": [9.31, 8.52, 0.47], "O88": [3.93, 10.11, 2.73], "O89": [5.23, 6.51, 7.14], "O90": [6.66, 5.3, 5.25], "O91": [7.48, 5.35, 0.52], "O92": [7.72, 6.85, 8.64], "O93": [2.14, 1.5, 2.04], "O94": [9.98, 9.72, 2.68], "O95": [10.52, 3.32, 5.43], "O96": [9.37, 5.64, 4.89], "O97": [2.41, 4.09, 3.03], "O98": [6.35, 8.34, 5.93], "O99": [9.41, 3.28, 0.08], "O100": [9.66, 6.06, 9.97], "O101": [9.35, 4.68, 7.42], "O102": [9.41, 9.77, 7.85], "O103": [1.44, 9.54, 1.67], "O104": [2.12, 2.13, 5.17], "O105": [2.76, 6.8, 8.72], "O106": [6.78, 2.63, 0.64], "O107": [5.39, 10.5, 0.67], "O108": [8.13, 0.56, 1.3], "O109": [7.92, 2.83, 5.64], "O110": [3.71, 8.1, 0.36], "O111": [0.3, 1.59, 7.77], "O112": [1.25, 9.09, 8.89]}}, "gap_in_hse06_ev": 4.77, "gap_in_r2scan_ev": 3.84, "levels": [{"charges": "+2/+1", "above_valence_edge_in_hse06_ev": 0.9, "below_conduction_edge_in_hse06_ev": 3.87, "above_valence_edge_in_r2scan_ev": 0.02}, {"charges": "+1/0", "above_valence_edge_in_hse06_ev": 1.46, "below_conduction_edge_in_hse06_ev": 3.31, "above_valence_edge_in_r2scan_ev": 0.87}, {"charges": "+2/0", "above_valence_edge_in_hse06_ev": 1.18, "below_conduction_edge_in_hse06_ev": 3.59, "above_valence_edge_in_r2scan_ev": 0.44}], "vertical_levels": [{"from_charge": "+1", "to_charge": "0", "above_valence_edge_in_hse06_ev": 3.53, "below_conduction_edge_in_hse06_ev": 1.23}], "u_by_charge_in_hse06_ev": {"+1": 0.56}, "states_in_hse06": [{"charge": "+2", "unpaired_electrons": 0, "carriers": "bound", "lowest_of_the_charges_tried_at_fermi_levels": "below 0.90 eV", "correction_included_in_hse06_ev": 0.86, "new_bonds_between_anions": ["N50–O89 at 1.50 Å"], "trapped_pairs": [{"what": "two holes, in a new bond", "mainly_on": [{"atom": "N50", "bonds": "O at 1.50, Al at 1.88, Al at 1.90, Al at 1.91 Å"}, {"atom": "O89", "bonds": "N at 1.50, Al at 1.88, Al at 1.90 Å"}]}], "unpaired_electrons_tried_in_either_method": [0], "starts": {"HSE06": 2, "r²SCAN": 22}, "largest_force_ev_per_angstrom": 0.009, "relaxed_positions_of_atoms_that_moved_over_0.15_angstrom": {"Al4": [0.9, 2.5, 6.48], "Al12": [1.37, 1.02, 0.51], "Al15": [6.36, 5.79, 8.08], "Al21": [5.92, 6.14, 0.5], "Al22": [1.88, 3.7, 8.96], "Al23": [5.77, 6.87, 4.9], "Al29": [3.59, 5.52, -0.61], "Al30": [3.94, 7.06, 2.14], "Al41": [8.31, 7.08, -0.12], "N49": [4.32, 5.5, 1.16], "N50": [4.33, 5.9, 5.6], "N56": [2.64, 7.31, 3.39], "O65": [1.31, 4.0, 7.34], "O66": [0.6, 9.78, 6.67], "O69": [5.35, 4.07, 3.43], "O70": [5.15, 6.31, 9.28], "O76": [3.69, 3.91, 8.91], "O77": [5.4, 7.29, 3.21], "O79": [1.71, 5.03, 10.08], "O80": [1.27, 5.72, 5.05], "O82": [1.17, 2.56, -0.47], "O89": [4.86, 6.17, 6.97], "O92": [7.78, 6.81, 8.44], "O105": [2.78, 6.87, 8.86], "O110": [3.85, 8.23, 0.74]}}, {"charge": "+1", "unpaired_electrons": 1, "carriers": "bound", "lowest_of_the_charges_tried_at_fermi_levels": "above 0.90 eV and below 1.46 eV", "correction_included_in_hse06_ev": 0.22, "atoms_with_most_spin": [{"atom": "N50", "spin": 0.83, "bonds": "Al at 1.82, Al at 1.83, Al at 1.91 Å"}], "other_minima": [{"uncorrected_energy_over_this_in_hse06_ev": 1.0, "unpaired_electrons": 1}, {"uncorrected_energy_over_this_in_hse06_ev": 1.06, "unpaired_electrons": 1}, {"uncorrected_energy_over_this_in_hse06_ev": 1.21, "unpaired_electrons": 1}], "unpaired_electrons_tried_in_either_method": [1], "starts": {"HSE06": 6, "r²SCAN": 7}, "largest_force_ev_per_angstrom": 0.009, "relaxed_positions_of_atoms_that_moved_over_0.15_angstrom": {"Al12": [1.38, 1.01, 0.51], "Al15": [6.39, 5.86, 8.21], "Al22": [1.91, 3.71, 8.98], "Al23": [5.58, 6.83, 5.21], "Al29": [3.64, 5.53, -0.56], "Al30": [3.95, 7.06, 2.24], "N49": [4.3, 5.49, 1.26], "N50": [4.05, 5.7, 5.18], "O65": [1.31, 4.01, 7.36], "O66": [0.64, 9.78, 6.68], "O70": [5.18, 6.18, 9.45], "O76": [3.7, 3.91, 8.93], "O77": [5.34, 7.33, 3.38], "O79": [1.75, 5.05, 10.09], "O82": [1.18, 2.57, -0.46], "O110": [3.84, 8.21, 0.78]}}, {"charge": "0", "unpaired_electrons": 0, "lowest_of_the_charges_tried_at_fermi_levels": "above 1.46 eV", "other_minima": [{"uncorrected_energy_over_this_in_hse06_ev": 0.8, "unpaired_electrons": 0}], "unpaired_electrons_tried_in_either_method": [0], "starts": {"HSE06": 2, "r²SCAN": 3}, "largest_force_ev_per_angstrom": 0.014}]}